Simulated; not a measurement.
{"formula": "MgNiSi", "space_group": "P4/nmm", "property": "optical response and colour of a metal", "method": {"name": "r²SCAN", "program": "dft", "known_error": "In our tests on 21 metals, its reflectance near 633 nm missed the measured one by 4 percentage points in the median, but by 19 to 28 in copper, TiN and AuAl₂, and in an earlier test by 38 in VN."}, "notes": ["The spectrum is that of independent particles, without local fields or spin–orbit coupling. The free electrons' damping isn't calculated, but taken as 0.1 eV. The transitions between bands are smeared by 0.1 eV, and their lifetimes, which would smooth peaks and dips, are left out.", "A reflectance is a flat surface's at normal incidence, and the colour is that of its mirror reflection in daylight. They and ε are means over polarisations. The film is free-standing and has that mean ε, and the sunlight is AM1.5G. The sphere is far smaller than the wavelength, and a value for a range is a mean over photon energy. The dip is the lowest clear local minimum from 390 to 750 nm, and its place is only rough.", "The lowest plasmon is taken as the first energy at which ε₁ rises through zero with an ε₂ under 2, or under 5 if that zero is sharp. The strongest peak of energy loss can lie far higher. Over 8 eV ε₁ often grazes zero, so the plasmon can be many eV wide, and another zero could have counted. Its energy hasn't been tested against measurement."], "caution": "The crystal's structure or ground state is in some doubt; see the notes after the results.", "values": {"unscreened_plasma_energy_of_free_electrons_eV": 6.19, "least_unscreened_plasma_energy_over_polarisations_eV": 5.65, "polarisation_of_plasmon_and_onset": "across c", "lowest_plasmon_eV": 16.39, "interband_onset_eV": null, "reflectance_percent": {"450 nm": 36, "550 nm": 44, "633 nm": 47, "650 nm": 49}, "permittivity_at_633_nm": {"ε1": -2.6, "ε2": 7.8}, "dip_in_reflectance": {"wavelength_nm": 480, "reflectance_percent": 33}, "interband_ε2": {"0.5 eV": 57, "0.75 eV": 30, "1 eV": 20, "1.25 eV": 9.7, "1.5 eV": 6.4, "2 eV": 7.7, "3 eV": 9.4, "5 eV": 7.0}, "plasmonic_quality_−ε1/ε2_at_633_nm": 0.34, "colour_CIELAB": {"L*": 71, "a*": 3, "b*": 9, "C*": 9}, "sunlight_absorbed_by_an_opaque_piece_percent": 36, "daylight_through_a_10_nm_film_percent": 46, "width_of_hyperbolic_range_eV": 0.0, "absorption_of_a_small_sphere_in_water_um2_per_um3": {"400 to 700 nm": 25, "700 to 1350 nm": 6.6}, "mean_interband_ε2_from_800_to_2500_nm": 22}, "structure": {"origin_choice": 2, "cell": {"a": 3.854, "c": 6.007}, "sites": [["Mg", "2c", 0.25, 0.25, 0.3272], ["Ni", "2a", 0.75, 0.25, 0], ["Si", "2c", 0.25, 0.25, 0.7875]], "relaxed_in": "r²SCAN", "starting_structure": "a calculated one from the Alexandria database"}, "ground_state": {"method": "r²SCAN", "program": "dft", "energy_above_hull_meV_per_atom": 45, "magnetic_order": "none"}, "notes_on_the_results": {"notes": ["The free electrons' plasma energy is 6.19 eV (6.4 across c and 5.7 along c). The plasmon is given for light polarised across c, where the crystal conducts best. That polarisation's ε₁ first rises through zero at 2.48 eV, but with an ε₂ of 8.1 that is too damped to count as a plasmon. The lowest zero that is sharp, or has little loss, is the plasmon at 16.39 eV.", "Up to 8 eV, the mean ε₂ of the transitions between bands has a local peak of 14 at 3.5 eV. For light polarised across c, the ε₂ of the transitions between bands is already over 1 at 0.3 eV, the lowest energy that is looked at, so no onset is given. A clear window, in which it stays under 1 just above the plasmon, is looked for only where the plasmon lies under 5 eV.", "At 633 nm, depending on the polarisation, it reflects 49% across c and 41% along c, a contrast of 8 points.", "Between 0.5 and 5 eV, a small sphere of it in water absorbs with its most prominent peak at 2.32 eV, where its cross-section for each volume is 29 μm² per μm³ and ε is −0.53 + 6.0i for the polarisation that absorbs most. By 5 eV that cross-section has risen further, to 76. The sphere's plasmon needs ε₁ near −3.5 and a small ε₂.", "From 3.52 eV to 3.74 eV, ε₁ is negative for one polarisation and positive for another, and that is the widest of several such stretches. But to count as hyperbolic it has to be larger in size than ε₂ in both, and no such range is 0.05 eV wide. Within that stretch it comes nearest at 3.64 eV, where ε is −1.6 + 13i across c and 1.8 + 14i along c.", "The remaining notes are on the crystal's structure and ground state.", "The crystal lies 45 meV per atom above another structure of this formula, one built by analogy with a form of MgNiGe, in space group Pnma."]}, "run_times": {"this_property": ["r²SCAN single point with independent-particle optics (6 atoms, 640 k-points, 320-point k-mesh for the optics, 72 bands, k·p interpolation between the k-points): 74 s on 4 vCPUs (Intel Xeon)."]}}